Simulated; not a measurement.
{"material": "amorphous Sc₀.₉Sn₀.₁O₁.₅₅ on monolayer WS₂", "family": "amorphous insulators on monolayer channels", "design": {"channel": "WS2", "host": "Sc", "guest": "Sn", "share": 0.1, "nitrogen": 0}, "what": "one cell of amorphous Sc₀.₉Sn₀.₁O₁.₅₅", "formula": "Sc38Sn4O65", "method": "Quenched from the melt with the learned potential PET-MAD, which also gave the vibrations, and relaxed with its cell in r²SCAN (our DFT code). The gap with vibrations is from one snapshot, so its difference from the gap at rest is noisy. A gap is at Γ. It passes over one filled level for every 20 anions, and up to as many empty ones that are spread over fewer than ten atoms. Our DFT code is version 0.2.0, and VASP is version 6.6.1, in our patched build r10. PET-MAD gives forces in two ways, as the gradient of its energy and by a quicker direct prediction, which needn't agree with it. This cell was quenched with the gradient, and the glasses in the method's own check against measurements with the direct forces. The optical permittivity is from r²SCAN in VASP.", "check_against_measurements": {"summary": "This method failed its check, against 20 barriers for holes by photoemission on MoS₂ and WS₂ of one or more layers. A change of insulator was 1.31 eV off (root mean square), where 0.5 was allowed and predicting no change gives 1.28. The values were 1.0 eV off, and the worst, one each of TiO₂ and ZnO, 2.5 eV. Three changes of channel on silica were 0.95 eV off, against 0.57. Six conduction edges by internal photoemission were from 0.4 eV too low to 1.4 eV too high. These figures are from before hydrogen was tethered to the anions in the melt. The channel's gap, which the barrier for electrons subtracts, is unchecked, as are the density, the permittivity and the bonds.", "properties": {}}, "caveats": ["By our own rule, a cell is partly crystallised if its cations' strongest Bragg peak is over half a perfect crystal's. Glassy ones have 0.15 to 0.4 of it, and some lie between.", "The hybrid's gaps of these glasses can miss those of real films by about 2 eV either way. Silica's is 9.9 eV against a measured 8.9 (Afanas'ev and Stesmans, 2000)."], "quench_ps": 13.8, "partly_crystallised": false, "density_g_cm3": 3.88, "optical_permittivity_zz": 4.071, "gap_ev": {"r2scan": 3.831, "hse06": 4.912, "dielectric_dependent_pbe0": 5.624, "dielectric_dependent_pbe0_with_vibrations": 5.586}, "cations": {"Sc": {"anions_around": 5.763, "median_bond_angstrom": 2.098}, "Sn": {"anions_around": 5.5, "median_bond_angstrom": 2.043}}, "largest_force_left_ev_angstrom": 0.017, "structure_from_learned_potential": {"lattice_angstrom": [[11.195, 0.0, 0.0], [0.0, 11.195, 0.0], [0.0, 0.0, 11.195]], "sites_fractional": [["Sc", 0.7763, 0.7811, 0.2119], ["Sc", 0.6068, 0.8604, 0.9041], ["Sc", 0.7853, 0.7842, 0.6994], ["O", 0.9501, 0.3548, 0.42], ["Sc", 0.4502, 0.0827, 0.8377], ["O", 0.1772, 0.8613, 0.7995], ["Sc", 0.9525, 0.051, 0.2843], ["Sc", 0.1689, 0.7669, 0.2548], ["O", 0.0268, 0.5677, 0.5482], ["O", 0.9493, 0.8419, 0.6428], ["O", 0.0156, 0.3388, 0.6686], ["Sc", 0.5973, 0.5258, 0.1719], ["Sn", 0.5239, 0.2725, 0.2661], ["O", 0.1394, 0.7633, 0.4353], ["O", 0.2042, 0.3595, 0.2972], ["O", 0.0044, 0.958, 0.94], ["O", 0.1457, 0.5991, 0.1907], ["O", 0.1183, 0.1674, 0.1096], ["Sc", 0.3181, 0.858, 0.9415], ["Sc", 0.9803, 0.2063, 0.52], ["Sc", 0.5047, 0.7857, 0.6393], ["Sc", 0.2513, 0.2113, 0.3838], ["O", 0.8049, 0.2524, 0.5964], ["O", 0.0753, 0.1635, 0.3587], ["Sc", 0.8674, 0.4754, 0.5627], ["O", 0.9156, 0.7218, 0.1129], ["O", 0.6133, 0.7235, 0.7784], ["Sc", 0.6801, 0.03, 0.1219], ["Sc", 0.1923, 0.6678, 0.7838], ["O", 0.0724, 0.9276, 0.227], ["O", 0.8914, 0.0517, 0.4571], ["Sc", 0.7361, 0.0992, 0.8523], ["O", 0.8145, 0.6487, 0.5831], ["O", 0.5346, 0.5013, 0.8247], ["O", 0.6535, 0.5778, 0.0124], ["O", 0.8344, 0.7755, 0.3856], ["Sc", 0.4682, 0.6132, 0.9451], ["O", 0.5422, 0.8838, 0.2847], ["Sc", 0.7976, 0.3582, 0.3218], ["Sc", 0.2776, 0.9286, 0.6567], ["O", 0.1219, 0.0482, 0.6407], ["O", 0.8127, 0.12, 0.0238], ["O", 0.7453, 0.4979, 0.4227], ["O", 0.2008, 0.4874, 0.7431], ["Sc", 0.2085, 0.1918, 0.6998], ["Sc", 0.5543, 0.3325, 0.7963], ["O", 0.3899, 0.2983, 0.1457], ["O", 0.9144, 0.124, 0.7925], ["O", 0.9498, 0.3255, 0.9396], ["O", 0.413, 0.257, 0.8744], ["Sc", 0.1112, 0.4078, 0.8782], ["Sn", 0.4633, 0.0127, 0.3788], ["O", 0.0568, 0.5786, 0.9174], ["O", 0.3052, 0.6774, 0.9081], ["O", 0.3334, 0.7078, 0.3067], ["O", 0.2799, 0.8441, 0.1227], ["O", 0.3966, 0.8965, 0.5129], ["O", 0.9207, 0.4367, 0.1604], ["O", 0.1975, 0.271, 0.542], ["Sn", 0.6341, 0.2084, 0.5566], ["Sc", 0.4691, 0.4703, 0.4925], ["O", 0.5382, 0.3504, 0.6109], ["O", 0.4833, 0.7893, 0.0099], ["Sc", 0.3061, 0.6974, 0.4796], ["Sc", 0.0056, 0.1398, 0.9603], ["Sc", 0.8685, 0.3069, 0.7679], ["O", 0.6713, 0.3571, 0.1699], ["O", 0.5545, 0.1052, 0.2201], ["O", 0.4323, 0.5743, 0.1162], ["O", 0.6116, 0.0475, 0.483], ["O", 0.7884, 0.9641, 0.2556], ["O", 0.7704, 0.9221, 0.8227], ["Sc", 0.45, 0.7658, 0.1913], ["Sc", 0.2138, 0.0121, 0.1527], ["Sc", 0.1514, 0.4459, 0.5767], ["Sc", 0.6888, 0.667, 0.4516], ["O", 0.8822, 0.2181, 0.2191], ["O", 0.5136, 0.6427, 0.5186], ["O", 0.5922, 0.0366, 0.9519], ["O", 0.6631, 0.2667, 0.3884], ["O", 0.4441, 0.899, 0.7936], ["O", 0.4833, 0.4443, 0.3148], ["O", 0.3134, 0.7361, 0.6562], ["O", 0.6011, 0.1465, 0.7303], ["O", 0.3465, 0.0895, 0.6914], ["Sc", 0.0145, 0.9635, 0.7544], ["Sc", 0.0459, 0.3023, 0.2368], ["Sc", 0.2891, 0.2364, 0.0066], ["Sc", 0.8787, 0.8299, 0.9627], ["O", 0.3171, 0.0456, 0.9832], ["O", 0.3009, 0.0448, 0.3025], ["O", 0.7932, 0.4619, 0.7298], ["O", 0.4328, 0.2005, 0.4143], ["O", 0.3001, 0.5178, 0.5012], ["O", 0.6414, 0.672, 0.2604], ["Sc", 0.7532, 0.9454, 0.4381], ["Sc", 0.9747, 0.7317, 0.5039], ["O", 0.8414, 0.6988, 0.8525], ["O", 0.2063, 0.4034, 0.0325], ["Sc", 0.8062, 0.3023, 0.0535], ["Sn", 0.0082, 0.5725, 0.0855], ["Sc", 0.7099, 0.5721, 0.8424], ["Sc", 0.296, 0.4632, 0.1812], ["O", 0.6669, 0.8297, 0.5608], ["O", 0.7135, 0.2906, 0.8886], ["O", 0.1541, 0.2219, 0.869], ["O", 0.7232, 0.8601, 0.0542]]}, "structure_after_r2scan": {"lattice_angstrom": [[10.77, 0.02, -0.138], [0.02, 11.697, 0.063], [-0.138, 0.063, 10.953]], "sites_fractional": [["Sc", 0.7901, 0.7811, 0.2168], ["Sc", 0.6028, 0.8548, 0.9052], ["Sc", 0.7758, 0.787, 0.7017], ["O", 0.9689, 0.3805, 0.4586], ["Sc", 0.4459, 0.0736, 0.8298], ["O", 0.1605, 0.8687, 0.7735], ["Sc", 0.9554, 0.0662, 0.2802], ["Sc", 0.1513, 0.7692, 0.237], ["O", 0.0486, 0.5891, 0.605], ["O", 0.9183, 0.8686, 0.6133], ["O", 0.0088, 0.3586, 0.6993], ["Sc", 0.6041, 0.5345, 0.1746], ["Sn", 0.5376, 0.2812, 0.2656], ["O", 0.1204, 0.7478, 0.4178], ["O", 0.2199, 0.351, 0.2986], ["O", 0.0125, 0.9596, 0.9379], ["O", 0.167, 0.5957, 0.1849], ["O", 0.1257, 0.1576, 0.1103], ["Sc", 0.2984, 0.851, 0.9224], ["Sc", 0.9901, 0.202, 0.5278], ["Sc", 0.4919, 0.7831, 0.6285], ["Sc", 0.2583, 0.2112, 0.3943], ["O", 0.8076, 0.2477, 0.6015], ["O", 0.0807, 0.1749, 0.3603], ["Sc", 0.868, 0.4818, 0.5874], ["O", 0.9482, 0.7253, 0.1219], ["O", 0.6042, 0.7219, 0.7788], ["Sc", 0.6681, 0.0113, 0.1334], ["Sc", 0.1768, 0.6371, 0.7605], ["O", 0.0729, 0.9372, 0.2293], ["O", 0.9014, 0.0652, 0.4556], ["Sc", 0.7295, 0.091, 0.8592], ["O", 0.8138, 0.6475, 0.5995], ["O", 0.5302, 0.4955, 0.8338], ["O", 0.6617, 0.589, 0.0153], ["O", 0.839, 0.7665, 0.3928], ["Sc", 0.4583, 0.6165, 0.9384], ["O", 0.5378, 0.9059, 0.2472], ["Sc", 0.8237, 0.3757, 0.3316], ["Sc", 0.2724, 0.9301, 0.6403], ["O", 0.1019, 0.0757, 0.642], ["O", 0.8124, 0.1075, 0.0393], ["O", 0.7495, 0.5059, 0.4286], ["O", 0.2169, 0.4706, 0.7483], ["Sc", 0.2251, 0.1972, 0.7122], ["Sc", 0.5462, 0.3331, 0.7967], ["O", 0.4068, 0.3059, 0.1302], ["O", 0.9043, 0.1237, 0.7982], ["O", 0.9414, 0.3122, 0.9552], ["O", 0.3921, 0.2446, 0.8496], ["Sc", 0.1003, 0.3965, 0.8728], ["Sn", 0.477, 0.0164, 0.3737], ["O", 0.0502, 0.5619, 0.909], ["O", 0.2906, 0.6799, 0.8926], ["O", 0.3294, 0.7315, 0.3058], ["O", 0.2652, 0.8427, 0.1063], ["O", 0.4035, 0.9055, 0.5054], ["O", 0.9331, 0.4462, 0.1747], ["O", 0.1959, 0.2731, 0.5531], ["Sn", 0.6303, 0.2053, 0.5494], ["Sc", 0.4714, 0.4702, 0.4945], ["O", 0.5392, 0.3481, 0.611], ["O", 0.4736, 0.7843, 0.0012], ["Sc", 0.288, 0.6781, 0.4684], ["Sc", 0.0024, 0.1318, 0.9622], ["Sc", 0.8545, 0.2984, 0.7759], ["O", 0.679, 0.3728, 0.1742], ["O", 0.569, 0.1213, 0.2217], ["O", 0.4321, 0.5782, 0.1144], ["O", 0.6337, 0.0453, 0.4777], ["O", 0.7967, 0.9544, 0.2661], ["O", 0.7732, 0.9201, 0.8228], ["Sc", 0.4508, 0.7666, 0.1856], ["Sc", 0.2211, 0.0064, 0.1488], ["Sc", 0.1415, 0.4376, 0.5735], ["Sc", 0.6862, 0.6672, 0.4528], ["O", 0.8929, 0.2345, 0.2243], ["O", 0.5064, 0.6384, 0.5155], ["O", 0.5855, 0.0219, 0.9536], ["O", 0.68, 0.2808, 0.3912], ["O", 0.4316, 0.897, 0.7834], ["O", 0.48, 0.4447, 0.313], ["O", 0.3005, 0.7367, 0.6384], ["O", 0.5977, 0.1412, 0.726], ["O", 0.3445, 0.0811, 0.6741], ["Sc", 0.0018, 0.9721, 0.7442], ["Sc", 0.0693, 0.3033, 0.2013], ["Sc", 0.2898, 0.2265, 0.0067], ["Sc", 0.8901, 0.8319, 0.9646], ["O", 0.3153, 0.046, 0.9763], ["O", 0.3103, 0.0587, 0.2994], ["O", 0.7752, 0.452, 0.7423], ["O", 0.4536, 0.1996, 0.4244], ["O", 0.2923, 0.5082, 0.4934], ["O", 0.6375, 0.6842, 0.2609], ["Sc", 0.7822, 0.9385, 0.4569], ["Sc", 0.9743, 0.7295, 0.5185], ["O", 0.8478, 0.7054, 0.8543], ["O", 0.1828, 0.3858, 0.0529], ["Sc", 0.7957, 0.2849, 0.0631], ["Sn", 0.0191, 0.5674, 0.084], ["Sc", 0.7099, 0.5777, 0.8435], ["Sc", 0.3064, 0.458, 0.1837], ["O", 0.6589, 0.8237, 0.5539], ["O", 0.699, 0.2718, 0.8965], ["O", 0.1464, 0.2205, 0.8739], ["O", 0.7292, 0.8519, 0.0557]]}, "run_times": ["r²SCAN and HSE06 on the channel in our DFT code, 2 runs (3 to 12 atoms): 22 to 28 s each on 16 vCPUs (AMD EPYC, Intel Xeon).", "melt and quench of the film with PET-MAD, 16 runs (132 atoms): 838 to 2,862 s each on 4 vCPUs (AMD EPYC, Intel Xeon).", "relaxation of the sheet on the film with PET-MAD and D3, 16 runs (168 atoms): 431 to 943 s each on 4 vCPUs (AMD EPYC).", "r²SCAN+rVV10 relaxation of the stack in our DFT code, 16 runs (168 atoms): 78 to 245 s each on 16 vCPUs (AMD EPYC, Intel Xeon).", "melt, quench and vibrations of the glass with PET-MAD, on its energy's gradient, 6 runs (107 atoms): 2,018 to 3,438 s each on 4 vCPUs (AMD EPYC, Intel Xeon).", "r²SCAN relaxation of the glass in our DFT code, 6 runs (107 atoms): 91 to 719 s each on 16 vCPUs (AMD EPYC).", "levels of the glass in our DFT code, once with HSE06 and twice with dielectric-dependent PBE0, 6 runs (107 atoms): 238 to 721 s each on 16 vCPUs (AMD EPYC, Intel Xeon)."]}